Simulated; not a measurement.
{"formula": "LaIr2AlB", "space_group": "Cmcm", "property": "relaxed structure and formation energy", "method": {"name": "r²SCAN", "program": "dft", "known_error": "On alloys and other crystals with few anions or none in our tests, it missed measured formation enthalpies by 0.05 eV per atom and volumes by 1.5% on average. Its competing phases and elements may have used any of our builds. Put on one zero, their energies agreed within 0.13 meV per atom in nine of ten, but about one magnetic run in fifty ended in another state."}, "notes": ["A learned potential took the relaxation's first steps, and DFT finished it. No distortion of lower symmetry was looked for, except any that an order of spins or orbitals brings, so the crystal may be unstable against one.", "The values with spin–orbit coupling rest on a further run, with no atom moved. All the others leave it out.", "The hull is built from a list of measured and predicted phases of these elements, in the same method. Most of those were relaxed by a learned potential and then loosely by DFT, which in a few left the potential's cell as it was.", "In our tests the cohesive energies of 22 transition metals missed by 0.4 eV per atom on average, and a compound carries its elements' errors in proportion.", "The states at the Fermi level are averaged over about 0.1 eV.", "The formation energy is relative to double hcp La, fcc Ir, fcc Al and α-rhombohedral B.", "Our list of phases has no other structure of this formula, so none was compared."], "structure": {"cell": {"a": 4.179, "b": 11.352, "c": 7.292}, "sites": [["La", "4c", 0, 0.4406, 0.25], ["Ir", "8f", 0, 0.1659, 0.0592], ["Al", "4c", 0, 0.7229, 0.25], ["B", "4a", 0, 0, 0]], "relaxed_in": "r²SCAN", "before_relaxation": {"source": "a calculated one from the Alexandria database", "space_group": "Cmcm", "cell": {"a": 4.182, "b": 11.425, "c": 7.334}, "sites": [["La", "4c", 0, 0.4422, 0.25], ["Ir", "8f", 0, 0.1661, 0.0603], ["Al", "4c", 0, 0.7246, 0.25], ["B", "4a", 0, 0, 0]]}}, "values": {"formation_energy_eV_per_atom": -0.827, "energy_above_hull_meV_per_atom": 80, "cohesive_energy_eV_per_atom": 6.42, "band_gap_eV": 0.0, "states_at_fermi_level_per_eV_per_atom": 0.51, "unenhanced_sommerfeld_coefficient_mJ_per_K2_per_mol_of_atoms": 1.2, "density_g_per_cm3": 10.77, "volume_Å3_per_atom": 17.3, "magnetic_order": "none", "formation_energy_with_spin_orbit_eV_per_atom": -0.824, "band_gap_with_spin_orbit_eV": 0.0, "states_at_fermi_level_with_spin_orbit_per_eV_per_atom": 0.51, "dimensions_of_bonding": 3, "is_polar": false, "nearest_neighbours_Å": {"Ir–B": 1.93, "Ir–Al": 2.58, "La–B": 2.85}, "neighbours": {"La": "4 B at 2.85 Å, 3 Al (1 at 3.20 and 2 at 3.24 Å), 10 Ir (4 at 3.30, 2 at 3.41 and 4 at 3.58 Å) and 2 La at 3.89 Å", "Ir": "1 B at 1.93 Å, 3 Al (1 at 2.58 and 2 at 2.59 Å), 3 Ir (1 at 2.78 and 2 at 2.96 Å) and 3 La (2 at 3.30 and 1 at 3.41 Å)", "Al": "6 Ir (2 at 2.58 and 4 at 2.59 Å) and 3 La (1 at 3.20 and 2 at 3.24 Å)", "B": "2 Ir at 1.93 Å (180° apart) and 4 La at 2.85 Å [BIr₂La₄ octahedron, angles 85 to 95°]"}, "lowest_mixture_of_other_formulas": [{"formula": "LaIr2Al2", "space_group": "P4/nmm", "share_of_atoms": 0.5, "formation_energy_eV_per_atom": -0.966, "structure_is_from": "OQMD"}, {"formula": "LaIr2B2", "space_group": "Fddd", "share_of_atoms": 0.5, "formation_energy_eV_per_atom": -0.848, "structure_is_by_analogy": true}], "energy_above_that_mixture_meV_per_atom": 80}, "notes_on_the_results": {"notes": ["No lower state came from starting with parallel or opposed spins."]}, "run_times": {"relaxation_and_ground_state": ["The learned potential PET-MAD, first guess at the structure, which DFT may not use (10 atoms): 12 s on 4 vCPUs (AMD EPYC).", "r²SCAN single point, 9 runs (10 atoms): from 7 s (240 k-points, light settings) to 28 s (225 k-points, spin-polarised, light settings) on 4 vCPUs (AMD EPYC), summing to 2.4 min.", "r²SCAN single point, 3 runs (spin-polarised, light settings): from 9 s (10 atoms, 225 k-points) to 10 s (20 atoms, 120 k-points) on 16 vCPUs (AMD EPYC), summing to 29 s.", "r²SCAN relaxation (10 atoms, 240 k-points, 5 steps): 10 s on 16 vCPUs (AMD EPYC).", "r²SCAN single point with band energies (10 atoms, 300 k-points, bands at 244 k-points): 11 s on 16 vCPUs (AMD EPYC).", "r²SCAN single point with density of states (10 atoms, 108 k-points, 864-point k-mesh for the density of states): 9 s on 16 vCPUs (AMD EPYC).", "r²SCAN+SOC single point with density of states (10 atoms, 108 k-points, 864-point k-mesh for the density of states): 25 s on 16 vCPUs (AMD EPYC).", "Together these used 33 vCPU-minutes."]}}